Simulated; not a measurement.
{"formula": "CuMgPdO4", "space_group": "Imma", "property": "effective masses", "method": {"name": "r²SCAN without spin–orbit coupling or phonons, as the bare bands' conductivity masses, averaged over each edge's carriers at 300 K", "program": "The DFT code and BoltzTraP2 26.3.1", "known_error": "We have no test on magnets or on bands as narrow as its holes', whose masses depend strongly on the functional, and whose real carriers often hop as small polarons."}, "notes": ["A carrier's mass is the harmonic mean over directions.", "The distance to the next band is the least at one k-point, among the states within 0.1 eV of the edge.", "The moments are held in their order, which a real crystal may have lost at 300 K. Another order, even of nearly the same energy, can halve or double a heavy mass.", "The remaining notes are on the crystal's structure and ground state.", "r²SCAN binds monovalent Cu in oxides too weakly against divalent Cu and the metal, by about 0.1 eV for each Cu atom in our test against measurement. So it makes Cu₂O unstable against CuO and Cu, though the real one is stable.", "r²SCAN can choose the wrong magnetic order, or give one to a crystal that really has none."], "caution": "Some of these results are doubtful; see the notes after them.", "values": {"electron_mass_mₑ": 0.63, "electron_masses_by_direction_mₑ": {"along c": 0.51, "along a": 0.65, "along b": 0.82}, "electron_density_of_states_mass_mₑ": 0.62, "effective_density_of_conduction_states_at_300_K_per_cm3": 1.2e+19, "distance_to_the_next_conduction_band_of_its_spin_eV": 0.1, "hole_mass_mₑ": 5.3, "hole_masses_by_direction_mₑ": {"along c": 3.0, "along b": 8.0, "along a": 9.3}, "hole_density_of_states_mass_mₑ": 7.2, "effective_density_of_valence_states_at_300_K_per_cm3": 4.8e+20, "distance_to_the_next_valence_band_of_its_spin_eV": 0.0}, "structure": {"cell": {"a": 5.754, "b": 5.961, "c": 9.012}, "sites": [["Cu", "4c", 0.25, 0.25, 0.25], ["Mg", "4e", 0, 0.25, 0.6554], ["Pd", "4a", 0, 0, 0], ["O", "8h", 0, 0.0291, 0.2229], ["O", "8i", 0.2309, 0.25, 0.982]], "relaxed_in": "r²SCAN", "starting_structure": "a calculated one from the Alexandria database"}, "ground_state": {"method": "r²SCAN", "program": "dft", "energy_above_hull_meV_per_atom": 41, "magnetic_order": "antiferromagnetic"}, "notes_on_the_results": {"notes": ["The gap of these bands, 0.64 eV, is well under HSE06's, 2.20, but HSE06 can overstate the gaps of such compounds, so either may be the nearer.", "The magnetic cell is twice as large as the crystal's primitive cell. That folds the bands, so the next band can be the same one, brought from another wavevector.", "The remaining notes are on the crystal's structure and ground state.", "Without a U, the gap in r²SCAN of a compound with moments on an open d shell can be several times too narrow."]}, "run_times": {"this_property": ["r²SCAN single point with band energies, 5 runs (28 atoms, 128 k-points, spin-polarised): from 59 s (bands at 57 k-points) to 3.3 min (bands at 320 k-points) on 16 vCPUs (AMD EPYC), summing to 12 min.", "BoltzTraP2, band interpolation and Boltzmann transport (28 atoms, 14 bands, 577 irreducible k-points): 7 s on 4 vCPUs (Intel Xeon).", "Together these used 3.3 vCPU-hours."]}}